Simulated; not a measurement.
{"formula": "Ba2ZrF8", "space_group": "Pnma", "property": "large polarons", "method": {"name": "r²SCAN, by Fröhlich's model and Feynman's solution of it, from the band masses, the Born charges and the vibrations at Γ", "program": "dft", "known_error": "In our tests on six simple semiconductors and halides, the electrons' coupling lay within 20% of the value that follows from measurements in five (listed by Devreese, arXiv:cond-mat/0004497) and was half of it in CuCl (whose measured phonon we took from memory), and holes, edges of d or f bands and compounds of Pb, Bi or Po weren't tested."}, "notes": ["Masses are in electron masses, at the polar phonons' energy from each band edge, and α is the Fröhlich coupling. The model leaves out short-range forces, which can trap a carrier whatever its α.", "Here k is in the reciprocal vectors of the cell that is given.", "The remaining notes are on the crystal's structure and ground state.", "The gap of a halide in r²SCAN is typically 25 to 35% too narrow, by our tests."], "values": {"electron_frohlich_coupling": null, "electron_polaron_binding_meV": null, "electron_polaron_mass_m_e": null, "hole_frohlich_coupling": null, "hole_polaron_binding_meV": null, "hole_polaron_mass_m_e": null, "mean_longitudinal_polar_phonon_meV": 41}, "structure": {"cell": {"a": 9.696, "b": 5.609, "c": 11.921}, "sites": [["Ba", "4c", 0.0547, 0.25, 0.1604], ["Ba", "4c", 0.1389, 0.25, 0.5585], ["Zr", "4c", 0.2574, 0.25, 0.8586], ["F", "4c", 0.3524, 0.25, 0.0254], ["F", "4c", 0.3649, 0.25, 0.692], ["F", "8d", 0.0923, 0.0115, 0.363], ["F", "8d", 0.1428, 0.0153, 0.9621], ["F", "8d", 0.1575, 0.0103, 0.7539]], "relaxed_in": "r²SCAN", "starting_structure": "a calculated one from the Materials Project"}, "ground_state": {"method": "r²SCAN", "program": "dft", "energy_above_hull_meV_per_atom": 0, "magnetic_order": "none"}, "notes_on_the_results": {"notes": ["ε∞ is 2.52 and ε₀ is 10.3, and 1/ε∞ − 1/ε₀, as a mean over directions, is 0.300. The longitudinal polar modes that screen most lie between 21 and 65 meV. One mean stands for them only roughly.", "Electrons, at Γ: their bands are flat in some direction, so they have no mass, and the model doesn't apply.", "Holes, at a point near k = (0, 0, 0.28): the conductivity mass is 2.3, and α uses ⟨√m⟩² = 33, over 2 bands. Summed over the polar modes, α is 32.00, and with a mean phonon of 41 meV the length √(ħ/2mω) is 1.7 Å. The polaron is bound by 4600 meV, and its mass is 5000. With the band's anisotropy, the coupling is taken to add to the polaron's mass as α = 18.90 would in a round band. The bands' mixing, which is left out, would make the polaron heavier. By direction and band, the masses run from about 10 to 80 or more, so one mass stands for them only roughly. The polaron's binding and mass are unsure, since so strongly coupled a carrier may well trap itself and hop, which a large polaron's model doesn't describe. None of these numbers for the holes counts as a value, since in some directions their band turns back short of the energy at which its mass is fitted, which can make the conductivity mass several times too light, and since in r²SCAN another valley at a point near k = (0.36, 0.17, 0), or a flat stretch of the band, lies within 0.05 eV of their edge, and the model leaves that out."]}, "run_times": {"this_property": ["r²SCAN DFPT Γ-point phonons, permittivity and Born charges with their ground state (44 atoms, 16 k-points, further k-points of its own for the field's response): 3.1 min on 16 vCPUs (AMD EPYC).", "r²SCAN single point with band energies, 4 runs (44 atoms, 16 k-points): from 19 s (bands at 10 k-points) to 50 s (bands at 106 k-points) on 16 vCPUs (AMD EPYC), summing to 2.1 min.", "r²SCAN single point with band energies (44 atoms, 16 k-points, bands at 1 k-point): 26 s on 4 vCPUs (AMD EPYC).", "Together these used 85 vCPU-minutes."]}}